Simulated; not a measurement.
{"material": "amorphous SiO₂/largely crystalline HfO₂ with an oxide layer of 50% Ga and 50% Y", "family": "dipole layers between amorphous silica and largely crystalline hafnia", "design": {"dopant": "Ga", "codopant": "Y", "share": 50}, "added_cations_1e14_per_cm2": {"Ga": 3.63, "Y": 3.63}, "method": "Learned potentials made this structure. NEP89 quenched the two films, and PET-MAD relaxed them, and then, with every mass set to 25 u, melted the middle of the stack at 5000 K, held it at 3200 K for 4.5 ps, cooled it to 1400 K in 9 ps and then to 100 K, and relaxed it. r²SCAN at 500 eV (PAW, Γ point, dipole correction) then relaxed it for up to 12 steps, towards 0.12 eV/Å. Atoms tagged 0 stayed where the potentials put them, and those tagged 2 moved as one body. The undoped stacks' and crystalline oxides' values were calculated beforehand in the DFT code, with the same PAW files. A threshold shift is the vacuum step of a blank, which is the same stack with a layer of HfO₂, less this stack's.", "check_against_measurements": "This method missed its check: for six elements, differences between mean shifts were 0.32 V off, where 0.25 was allowed and predicting no change gives 0.44. That supports a large change's direction, and not its size. The other quantities are unchecked. No measured shift was compared for Ga. Measured with Y alone, in other stacks: −0.14 V for 0.1 nm of its oxide, and −0.22 V for 0.7 nm (Zheng et al., IEEE Transactions on Electron Devices, 2022).", "limits": "There is no silicon channel, gate metal or fixed charge, and the layer was put at the interface by hand. The potentials have no explicit long-range electrostatics. PET-MAD's energies favour large dipoles more than r²SCAN's do, so it probably exaggerates differences between layers. The slab's free faces can set its gap. The melt's height is fixed by an assumed volume for each oxide, which the added thickness mostly repeats.", "note": "This is one small glass. Its step scatters from glass to glass by 0.6 to 1.2 V, depending on the layer, so only the mean of many is a prediction. A state's shares are as the DFT code divides it among the atoms, and another division would give other shares.", "zero_of_the_shifts": "The blank only adds HfO₂ to HfO₂, which should shift nothing, yet its vacuum step lies 0.26 ± 0.05 V from that of the stack with no layer, for an unknown cause. So the zero of these shifts is unsure by about that much, and those from the blank were mostly more negative than the measured ones. This layer's mean shift is negative from the blank and positive from the stack with no layer, so the calculation doesn't show which way it moves a threshold.", "threshold_shift_of_all_cells_V": {"mean": -0.249, "standard_error": 0.071, "cells": 126, "mean_from_the_stack_with_no_layer": 0.009}, "r2SCAN": {"vacuum_step_hafnia_less_silica_eV": -2.124, "slab_gap_eV": 3.842, "highest_filled_state_shares": {"O": 0.94, "Si": 0.01, "Hf": 0.03, "Y": 0.02, "Ga": 0.0}, "lowest_empty_state_shares": {"O": 0.41, "Si": 0.0, "Hf": 0.58, "Y": 0.0, "Ga": 0.01}, "threshold_shift_V": 0.742, "largest_force_left_eV_per_angstrom": 0.073, "dopants": {"Ga": {"effective_coordination_number": 4.27, "oxygen_bond_angstrom": 1.891, "share_of_its_oxygens_on_Si": 0.28, "share_of_its_oxygens_on_Hf": 0.67}, "Y": {"effective_coordination_number": 5.28, "oxygen_bond_angstrom": 2.278, "share_of_its_oxygens_on_Si": 0.4, "share_of_its_oxygens_on_Hf": 0.6}}, "Si_O_Si_bridges": 41, "oxygens_on_one_Si": 14, "O_O_bonds": 0}, "structure_from_the_learned_potentials": {"cell_angstrom": [10.5, 10.5, 29.0], "elements": "O O O O O O O O Si O Si O O O Si O Si O O Si O Si O O Si Si Si O O O Si O O O Si O Si O O O Si O O O O O O O O Si Si Si Si O Si O O O O Si O O Si O Si O Si O O O Si Si Hf O O Hf Hf O O O O Hf O O O O O Hf O Hf O O O O Hf O O Hf O Hf O Hf O O O O O O Hf O O O O Hf Hf Hf O Hf O O Hf O O O Hf O Hf O O O Hf Hf O O Hf O Hf O O O Hf O Hf O Y Y O O O O O Ga Ga Y O O Ga O O O O Y Ga O", "tags": "00101010110110110010100000011110010101010110100010100010111100111010101121212222121221211112112121121212221122221211212211212212212211211112121111111111111111111111", "positions_angstrom": [[5.346, 7.885, 5.621], [6.791, 5.822, 6.021], [10.158, 9.335, 11.81], [0.037, 2.566, 6.837], [7.166, 8.499, 12.938], [3.437, 4.273, 8.256], [7.619, 3.128, 13.138], [1.665, 0.792, 5.868], [3.584, 9.764, 12.738], [7.786, 2.017, 10.56], [1.586, 2.216, 6.631], [7.145, 5.01, 9.857], [1.554, 10.039, 10.046], [2.336, 8.826, 7.367], [8.011, 0.641, 9.652], [1.577, 3.446, 9.935], [7.77, 0.373, 6.469], [4.191, 5.452, 5.997], [5.44, 6.156, 11.684], [1.474, 7.513, 7.843], [5.592, 1.92, 11.93], [8.383, 5.905, 6.291], [7.542, 0.557, 8.065], [5.347, 9.317, 7.817], [9.937, 8.491, 6.081], [5.214, 8.133, 8.932], [2.143, 9.734, 6.006], [10.201, 3.613, 12.109], [5.107, 9.503, 12.196], [3.947, 8.602, 9.779], [0.226, 0.006, 10.9], [5.153, 6.782, 8.016], [8.458, 3.424, 8.156], [3.701, 3.532, 12.474], [2.932, 2.97, 9.07], [3.311, 0.843, 12.468], [5.375, 6.476, 6.419], [7.13, 10.04, 10.499], [8.534, 5.994, 7.916], [2.633, 8.703, 11.911], [9.028, 3.075, 6.658], [7.433, 0.55, 12.808], [9.894, 4.902, 9.909], [8.937, 9.77, 6.17], [9.946, 6.234, 13.748], [9.098, 7.178, 5.544], [3.725, 9.862, 5.565], [1.899, 6.135, 7.064], [9.618, 0.413, 9.757], [8.52, 4.809, 9.026], [6.727, 9.771, 12.065], [2.922, 4.879, 6.825], [5.168, 9.394, 6.188], [10.449, 7.977, 7.535], [7.998, 9.299, 16.688], [0.84, 8.941, 5.302], [6.46, 7.676, 9.889], [0.663, 1.268, 11.883], [6.675, 9.612, 17.74], [0.354, 2.37, 13.035], [6.382, 10.398, 5.755], [2.355, 1.893, 8.017], [2.418, 8.682, 10.282], [3.868, 2.234, 10.132], [7.169, 2.005, 12.08], [8.192, 1.866, 5.961], [4.037, 2.168, 11.763], [2.261, 3.598, 6.033], [1.695, 7.45, 9.463], [8.988, 4.465, 5.806], [0.614, 4.374, 10.847], [6.758, 6.321, 10.788], [3.952, 2.389, 23.273], [5.217, 6.701, 16.233], [2.664, 4.142, 23.643], [5.766, 4.134, 18.263], [1.287, 4.141, 22.173], [0.165, 9.392, 21.877], [7.945, 5.884, 21.683], [7.939, 9.386, 21.682], [8.134, 10.434, 15.566], [3.949, 9.389, 23.274], [6.888, 7.788, 19.871], [5.418, 5.89, 21.876], [5.103, 7.639, 23.694], [10.491, 9.07, 15.016], [2.691, 9.39, 21.691], [5.324, 0.84, 18.27], [1.465, 9.628, 17.9], [2.693, 2.128, 16.05], [8.722, 4.444, 15.304], [7.909, 7.638, 23.635], [6.567, 0.5, 20.048], [1.511, 5.357, 11.745], [1.286, 7.642, 22.175], [6.932, 5.941, 14.038], [2.658, 0.64, 23.645], [7.882, 9.608, 19.585], [10.184, 6.264, 18.882], [3.955, 5.889, 23.271], [4.581, 5.755, 18.728], [6.538, 4.141, 22.168], [4.406, 2.783, 18.752], [10.35, 7.642, 23.698], [5.105, 4.14, 23.696], [2.661, 7.642, 23.647], [4.283, 1.073, 16.584], [1.763, 4.206, 19.861], [9.198, 9.389, 23.266], [2.695, 5.893, 21.69], [0.167, 2.392, 21.877], [5.414, 9.392, 21.878], [4.194, 8.743, 18.472], [9.2, 2.391, 23.267], [5.568, 7.358, 18.212], [0.11, 0.622, 18.261], [5.101, 0.641, 23.698], [2.656, 9.447, 19.526], [7.908, 0.642, 23.631], [10.348, 0.64, 23.695], [8.6, 5.031, 13.146], [3.294, 5.968, 14.188], [7.911, 4.143, 23.644], [9.258, 3.721, 19.386], [6.531, 0.641, 22.166], [7.941, 2.398, 21.683], [7.357, 5.747, 15.93], [0.17, 5.892, 21.882], [10.352, 4.139, 23.697], [9.75, 1.747, 14.058], [1.284, 0.641, 22.173], [9.199, 5.888, 23.269], [1.585, 0.574, 15.425], [3.564, 9.128, 14.232], [6.534, 7.641, 22.165], [9.149, 9.43, 17.904], [1.611, 6.047, 18.921], [6.341, 4.016, 16.34], [9.737, 1.523, 16.748], [2.693, 2.387, 21.691], [8.53, 5.478, 19.621], [5.415, 2.392, 21.878], [2.648, 2.382, 19.59], [2.254, 6.67, 17.076], [7.973, 2.442, 15.554], [9.306, 8.18, 13.321], [7.824, 7.782, 16.2], [1.713, 2.025, 17.821], [6.923, 2.179, 18.113], [1.542, 3.083, 13.946], [1.376, 0.69, 20.036], [8.049, 2.379, 19.708], [3.531, 5.748, 16.024], [1.984, 8.878, 15.802], [3.306, 3.984, 16.32], [3.866, 0.59, 19.626], [2.469, 4.656, 13.15], [6.782, 4.088, 20.043], [9.142, 0.799, 19.655], [8.139, 6.37, 11.695], [7.237, 5.811, 18.086], [5.216, 7.204, 13.464], [10.181, 0.381, 15.231], [1.737, 7.673, 20.03]]}, "structure_after_r2SCAN": {"cell_angstrom": [10.5, 10.5, 29.0], "elements": "O O O O O O O O Si O Si O O O Si O Si O O Si O Si O O Si Si Si O O O Si O O O Si O Si O O O Si O O O O O O O O Si Si Si Si O Si O O O O Si O O Si O Si O Si O O O Si Si Hf O O Hf Hf O O O O Hf O O O O O Hf O Hf O O O O Hf O O Hf O Hf O Hf O O O O O O Hf O O O O Hf Hf Hf O Hf O O Hf O O O Hf O Hf O O O Hf Hf O O Hf O Hf O O O Hf O Hf O Y Y O O O O O Ga Ga Y O O Ga O O O O Y Ga O", "tags": "00101010110110110010100000011110010101010110100010100010111100111010101121212222121221211112112121121212221122221211212211212212212211211112121111111111111111111111", "positions_angstrom": [[5.346, 7.885, 5.621], [6.791, 5.822, 6.021], [10.232, 9.46, 11.636], [0.037, 2.566, 6.837], [7.188, 8.563, 12.892], [3.437, 4.273, 8.256], [7.7, 3.169, 13.001], [1.665, 0.792, 5.868], [3.691, 9.811, 12.666], [7.909, 2.025, 10.5], [1.586, 2.216, 6.631], [7.166, 5.006, 9.889], [1.643, 10.072, 9.86], [2.336, 8.826, 7.367], [8.12, 0.659, 9.592], [1.566, 3.478, 9.853], [7.77, 0.373, 6.469], [4.191, 5.452, 5.997], [5.5, 6.224, 11.65], [1.474, 7.513, 7.843], [5.649, 2.146, 11.716], [8.383, 5.905, 6.291], [7.542, 0.557, 8.065], [5.347, 9.317, 7.817], [9.937, 8.491, 6.081], [5.214, 8.133, 8.932], [2.143, 9.734, 6.006], [10.286, 3.605, 11.985], [5.148, 9.594, 11.974], [3.955, 8.545, 9.789], [0.342, 0.088, 10.702], [5.153, 6.782, 8.016], [8.458, 3.424, 8.156], [3.719, 3.602, 12.444], [2.932, 2.97, 9.07], [3.469, 0.932, 12.59], [5.375, 6.476, 6.419], [7.333, 10.04, 10.492], [8.534, 5.994, 7.916], [2.613, 8.858, 11.866], [9.028, 3.075, 6.658], [7.307, 0.65, 12.782], [9.889, 4.951, 9.894], [8.937, 9.77, 6.17], [10.064, 6.2, 13.558], [9.098, 7.178, 5.544], [3.725, 9.862, 5.565], [1.899, 6.135, 7.064], [9.735, 0.505, 9.575], [8.52, 4.809, 9.026], [6.76, 9.822, 12.003], [2.922, 4.879, 6.825], [5.168, 9.394, 6.188], [10.449, 7.977, 7.535], [8.053, 9.226, 16.344], [0.84, 8.941, 5.302], [6.511, 7.725, 9.833], [0.88, 1.329, 11.652], [6.735, 9.591, 17.376], [0.446, 2.331, 12.843], [6.382, 10.398, 5.755], [2.355, 1.893, 8.017], [2.428, 8.707, 10.236], [3.786, 2.182, 10.146], [7.198, 2.066, 11.962], [8.192, 1.866, 5.961], [4.077, 2.235, 11.746], [2.261, 3.598, 6.033], [1.679, 7.459, 9.469], [8.988, 4.465, 5.806], [0.65, 4.418, 10.748], [6.797, 6.385, 10.737], [4.032, 2.298, 22.848], [5.252, 6.647, 15.831], [2.743, 4.051, 23.218], [5.808, 4.069, 17.85], [1.367, 4.05, 21.749], [0.245, 9.3, 21.452], [8.024, 5.793, 21.258], [8.019, 9.295, 21.257], [8.196, 10.34, 15.218], [4.029, 9.298, 22.849], [6.962, 7.723, 19.463], [5.498, 5.799, 21.451], [5.183, 7.548, 23.27], [10.492, 8.924, 14.715], [2.771, 9.298, 21.266], [5.391, 0.783, 17.822], [1.537, 9.508, 17.495], [2.734, 2.056, 15.595], [8.93, 4.318, 15.031], [7.989, 7.547, 23.21], [6.66, 0.481, 19.637], [1.531, 5.431, 11.616], [1.366, 7.551, 21.75], [7.112, 5.912, 13.814], [2.738, 0.548, 23.22], [7.956, 9.549, 19.184], [10.24, 6.146, 18.493], [4.035, 5.798, 22.846], [4.673, 5.704, 18.262], [6.618, 4.05, 21.744], [4.521, 2.696, 18.428], [10.43, 7.551, 23.274], [5.185, 4.049, 23.271], [2.741, 7.551, 23.222], [4.385, 1.076, 16.148], [1.817, 4.084, 19.475], [9.278, 9.298, 22.841], [2.775, 5.802, 21.265], [0.247, 2.301, 21.452], [5.494, 9.3, 21.454], [4.262, 8.599, 18.064], [9.279, 2.299, 22.842], [5.71, 7.314, 17.752], [0.209, 0.527, 17.86], [5.181, 0.55, 23.273], [2.74, 9.33, 19.094], [7.988, 0.551, 23.206], [10.428, 0.549, 23.27], [8.746, 5.008, 12.9], [3.221, 6.078, 14.03], [7.99, 4.052, 23.219], [9.316, 3.605, 18.972], [6.611, 0.55, 21.741], [8.021, 2.307, 21.258], [7.597, 5.6, 15.65], [0.25, 5.801, 21.457], [10.432, 4.048, 23.272], [9.799, 1.627, 13.727], [1.364, 0.55, 21.748], [9.279, 5.797, 22.844], [1.642, 0.431, 15.062], [3.763, 9.082, 14.115], [6.613, 7.55, 21.74], [9.224, 9.327, 17.531], [1.66, 5.937, 18.588], [6.454, 3.965, 15.946], [9.818, 1.418, 16.377], [2.773, 2.296, 21.267], [8.604, 5.357, 19.239], [5.495, 2.3, 21.453], [2.732, 2.274, 19.161], [2.271, 6.581, 16.787], [8.027, 2.321, 15.243], [9.353, 8.11, 12.955], [7.745, 7.691, 16.003], [1.796, 1.931, 17.399], [7.022, 2.088, 17.634], [1.577, 3.045, 13.818], [1.458, 0.591, 19.622], [8.098, 2.258, 19.269], [3.593, 5.665, 15.806], [1.995, 8.659, 15.447], [3.433, 3.888, 16.037], [3.926, 0.479, 19.154], [2.465, 4.744, 13.024], [6.837, 3.972, 19.629], [9.23, 0.711, 19.253], [8.234, 6.488, 11.558], [7.31, 5.694, 17.741], [5.326, 7.22, 13.479], [10.24, 0.248, 14.875], [1.761, 7.597, 19.639]]}, "run_times": ["melt and quench of 2 cells with the learned potential PET-MAD, 64 runs (164 atoms): 1,965 to 5,488 s each on 4 vCPUs (AMD EPYC, Intel Xeon).", "r²SCAN relaxation, 127 runs (164 atoms): 103 to 983 s each on 16 vCPUs (AMD EPYC, Intel Xeon).", "HSE06 single point, 4 runs (164 atoms): 441 to 606 s each on 16 vCPUs (AMD EPYC)."]}